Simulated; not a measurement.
{"formula": "K2CeMgS4", "space_group": "P2/m", "property": "effective masses", "method": {"name": "r²SCAN+rVV10 without spin–orbit coupling or phonons, as the bare bands' conductivity masses, averaged over each edge's carriers at 300 K", "program": "Our DFT code and BoltzTraP2 26.3.1"}, "notes": ["A carrier's mass is the harmonic mean over directions.", "The distance to the next band is the least at one k-point, among the states within 0.1 eV of the edge.", "Values are capped at 50 mₑ. A heavier mass is only rough, and the interpolation's noise can make it far too light.", "Coordinates of k are in the reciprocal axes of the conventional cell.", "The remaining notes are on the crystal's structure and ground state.", "r²SCAN leaves the 4f electron of trivalent Ce at the Fermi level, which can make an insulator a metal. A partly filled 4f shell has several states in r²SCAN, and a calculation can end in one that is up to 0.1 eV per atom above the lowest.", "The gap in r²SCAN+rVV10 is typically 20 to 30% too narrow, by our tests."], "caution": "Some of these results are doubtful; see the notes after them.", "structure": {"cell": {"a": 6.745, "b": 4.045, "c": 7.61, "beta": 107.85}, "sites": [["K", "1a", 0, 0, 0], ["K", "1e", 0.5, 0.5, 0], ["Ce", "1f", 0, 0.5, 0.5], ["Mg", "1g", 0.5, 0, 0.5], ["S", "2m", 0.2396, 0, 0.7036], ["S", "2n", 0.2703, 0.5, 0.3043]], "relaxed_in": "r²SCAN+rVV10", "starting_structure": "a calculated one from the Alexandria database"}, "values": {"electron_mass_mₑ": 36, "electron_masses_by_direction_mₑ": {"along b": 12, "at 20° from [101]": "over 50", "at 12° from [10−1]": "over 50"}, "electron_density_of_states_mass_mₑ": 36, "effective_density_of_conduction_states_at_300_K_per_cm3": 5.4e+21, "conduction_bottom_at": "zone-boundary point k = (0.5, 0, −0.5)", "distance_to_the_next_conduction_band_eV": 0.01, "hole_mass_mₑ": 2.7, "hole_masses_by_direction_mₑ": {"at 7° from a": 1.4, "at 7° from the normal to the ab plane": 4.7, "along b": 5.9}, "hole_density_of_states_mass_mₑ": 4.4, "effective_density_of_valence_states_at_300_K_per_cm3": 2.3e+20, "valence_top_at": "Γ", "distance_to_the_next_valence_band_eV": 0.05}, "ground_state": {"method": "r²SCAN+rVV10", "program": "our DFT code", "energy_above_hull_meV_per_atom": 32, "magnetic_order": "none"}, "repeats": [{"of": "a calculation of effective masses", "report": ["Carrier masses, on the structure that our DFT code relaxed, by BoltzTraP2 on VASP's bands in r²SCAN+rVV10 without spin–orbit coupling, whose gap is 1.33 eV. They are averaged over the carriers in all of a band edge's valleys at 300 K, with one relaxation time. Below, k is in the reciprocal axes of the conventional cell.", "Electrons, whose edge lies at the zone-boundary point k = (0.5, 0, −0.5): 13.3 mₑ along b, 990 at 15° from [101] and 1700 at 7° from [10−1], with a harmonic mean of 39.2. Their band comes within 0.02 eV of that edge at Γ, where the gap counts as direct. Their density-of-states mass, with all bands and valleys, is 34.6 mₑ. At the edge's own wavevector, the next band lies 0.13 eV higher. Among the states within 0.1 eV of the edge, that vertical distance falls to zero.", "Holes, whose edge lies at Γ: 1.46 mₑ at 9° from a, 4.69 at 9° from the normal to the ab plane and 5.88 along b, with a harmonic mean of 2.81. Their density-of-states mass, with all bands and valleys, is 4.58 mₑ. At the edge's own wavevector, the next band lies 0.22 eV lower. Among the states within 0.1 eV of the edge, that vertical distance falls to about 0.06 eV.", "A mass over 50 mₑ is only rough, and the interpolation's noise can make it far too light.", "Each run chooses its own uniform k-mesh, which here has 270 points, so part of any difference from another run may be the mesh's.", "A check of the slopes at some points suggests that the interpolation makes the electrons about 12% too heavy."], "run_times": {"this_calculation": ["BoltzTraP2, band interpolation and Boltzmann transport (8 atoms, 12 bands, 601 irreducible k-points): 14 s on 4 vCPUs (AMD EPYC)."]}}], "notes_on_the_results": {"notes": ["The conduction band comes within 0.02 eV of its bottom at Γ too.", "Electrons, whose edge lies at the zone-boundary point k = (0.5, 0, −0.5): 12.3 mₑ along b, 810 at 20° from [101] and 1400 at 12° from [10−1], with a harmonic mean of 36.1. Their band comes within 0.02 eV of that edge at Γ, where the gap counts as direct. Their density-of-states mass, with all bands and valleys, is 36.0 mₑ. At the edge's own wavevector, the next band lies 0.13 eV higher. Among the states within 0.1 eV of the edge, that vertical distance falls to about 0.01 eV.", "HSE06 puts the conduction bottom at zone-boundary point k = (0.5, 0.5, 0), so the electrons' masses may differ from these.", "The conduction band may be cerium's 4f, which r²SCAN misplaces.", "The remaining notes are on the crystal's structure and ground state.", "Its Ce comes out tetravalent, with no moment, which is doubtful in a compound without N, O, F or Cl: in our tests Ce was trivalent in all 30 such compounds that had a gap and a measured structure, though most of their formulas ask for that. So the real crystal, if it exists, may have moments on Ce, and then a narrower gap or none, whatever the method's usual error."], "on_the_method": {"known_error": "We have no test on bands as narrow as its electrons', whose masses depend strongly on the functional, and whose real carriers often hop as small polarons."}}, "run_times": {"this_property": ["Our DFT code, r²SCAN+rVV10 single point with band energies, 2 runs (8 atoms, 50 k-points): 7 s (bands at 1 k-point) and 13 s (bands at 80 k-points) on 4 vCPUs (Intel Xeon).", "Our DFT code, r²SCAN+rVV10 single point with band energies, 4 runs (8 atoms, 50 k-points): from 6 s (bands at 258 k-points) to 23 s (bands at 320 k-points) on 16 vCPUs, summing to 56 s.", "BoltzTraP2, band interpolation and Boltzmann transport (8 atoms, 12 bands, 603 irreducible k-points): 14 s on 4 vCPUs (AMD EPYC).", "Together these used 17 vCPU-minutes."]}}